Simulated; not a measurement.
{"formula": "ReO2Cl3", "space_group": "Pnnm", "property": "spin–orbit splittings at the band edges", "method": {"name": "r²SCAN with spin–orbit coupling", "program": "dft", "known_error": "In our tests on 11 semiconductors with no atom heavier than tellurium, r²SCAN's split-off energies were typically 5% under the measured ones (in Carrier and Wei, arXiv:cond-mat/0403409), while its gaps are usually too narrow, and its spin splittings have had only one test against measurement (Sakano et al., arXiv:1205.3005)."}, "notes": ["The bands, and so the gap, were made self-consistent with spin–orbit coupling, with no atom moved.", "The crystal has an inversion, which with time reversal keeps every level twofold, so no band's spins are split.", "Coordinates of k are in the reciprocal axes of the conventional cell.", "The remaining notes are on the crystal's structure and ground state.", "In a crystal of molecules, the gap in r²SCAN+rVV10 was typically 35 to 45% narrower than by G₀W₀ in our tests."], "values": {"r²SCAN_gap_without_the_coupling_eV": 2.17, "r²SCAN_gap_with_the_coupling_eV": 2.11, "valence_top_at": "near k = (0.17, 0, 0)", "conduction_bottom_at": "near k = (0.5, 0.42, 0.5)", "valence_spin_splitting_meV": 0, "valence_spin_splitting_coefficient_α_eV_Å": 0, "conduction_spin_splitting_meV": 0, "conduction_spin_splitting_coefficient_α_eV_Å": 0}, "structure": {"cell": {"a": 8.002, "b": 8.091, "c": 7.603}, "sites": [["Re", "4g", 0.0726, 0.2428, 0], ["O", "8h", 0.1071, 0.3645, 0.1756], ["Cl", "4e", 0, 0, 0.2131], ["Cl", "4g", 0.2094, 0.7234, 0], ["Cl", "4g", 0.3288, 0.1231, 0]], "relaxed_in": "r²SCAN+rVV10", "starting_structure": "a calculated one from the Materials Project"}, "ground_state": {"method": "r²SCAN+rVV10", "program": "dft", "energy_above_hull_meV_per_atom": 2, "magnetic_order": "none"}, "notes_on_the_results": {"notes": ["Without the coupling, neither edge is a threefold level that lies clear of the other bands, so no split-off energy is given."]}, "run_times": {"this_property": ["r²SCAN single point (24 atoms, 3×3×3 k-mesh): 11 s on 4 vCPUs (AMD EPYC).", "r²SCAN single point (24 atoms, 96 k-points): 5 s on 16 vCPUs (AMD EPYC).", "r²SCAN single point with band energies, 2 runs (24 atoms, 3×3×3 k-mesh): 10 s (bands at 28 k-points) and 14 s (bands at 55 k-points) on 16 vCPUs (AMD EPYC).", "r²SCAN+SOC single point with band energies (24 atoms, 3×3×3 k-mesh, with a search for the band edges over many further k-points): 19 s on 16 vCPUs (AMD EPYC).", "Together these used 14 vCPU-minutes."]}}